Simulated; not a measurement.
{"formula": "ThS", "space_group": "Fm-3m", "property": "relaxed structure and ground state", "method": {"name": "B3LYP", "program": "dft", "in_general": "The crystal is relaxed with density functional theory in a plane-wave PAW code, using B3LYP, a hybrid functional that was fitted to molecules, with a fifth of exact exchange, with spin. DFT starts from a learned potential's guess (PET-MAD or PET-OMat) where that lies near the starting structure, and from the starting structure too where the guess goes far. A few collinear magnetic orders are tried wherever a moment survives, and the relaxation keeps the starting symmetry unless such an order lowers it. All this is at 0 K, for perfectly ordered crystals, without zero-point energy, spin–orbit coupling, a Hubbard U or long-range dispersion forces. Here r²SCAN relaxes each crystal first and searches its magnetic orders. B3LYP then relaxes it again on a coarser k-mesh, and its energy is corrected to the usual mesh by the change that r²SCAN shows between the two. In HSE06, where we tested it, that leaves an error of about 2 meV per atom in an insulator, and up to 20 in a metal. Where both functionals give a crystal no moments and a gap of over 0.15 eV, and r²SCAN shows that the coarser mesh displaces its structure, that is corrected in the same way."}, "notes": ["Thorium has no stable isotope, so this crystal is radioactive.", "B3LYP began from r²SCAN's result, and ran on a coarser k-mesh. Its energy is corrected to the usual mesh by the change that r²SCAN shows between the two, which in a metal leaves it uncertain by 5 to 20 meV per atom."], "values": {"volume_Å3_per_atom": 24.11, "density_g_per_cm3": 9.09, "formation_energy_eV_per_atom": -1.929, "band_gap_eV": 0.0, "magnetic_order": "none"}, "structure": {"cell": {"a": 5.778}, "sites": [["Th", "4a", 0, 0, 0], ["S", "4b", 0.5, 0.5, 0.5]], "relaxed_in": "B3LYP", "starting_structure": "a measured one from the Crystallography Open Database", "before_relaxation": {"space_group": "Fm-3m", "cell": {"a": 5.671}, "sites": [["Th", "4a", 0, 0, 0], ["S", "4b", 0.5, 0.5, 0.5]]}}, "measured": ["Measured at an unlisted temperature: a = 5.671 Å (Lovell et al., Journal of Nuclear Materials 39, 303, 1971; COD 1538652). The relaxed volume is 5.8% larger."], "notes_on_the_results": {"notes": ["Relaxed ThS: space group Fm-3m, 2 atoms in the primitive cell, 24.11 Å³ per atom, 9.09 g/cm³", "Neighbours: Th has 6 S at 2.89 Å [ThS₆ octahedron]. S has 6 Th at 2.89 Å.", "Formation energy: −1.929 eV per atom, from fcc Th (space group Fm-3m) and orthorhombic S₈ (space group Fddd).", "Magnetism: no moments. No lower state with moments came from a search in r²SCAN.", "r²SCAN had relaxed the crystal to 23.43 Å³ per atom.", "Band gap (B3LYP): none, so it is a metal."]}, "run_times": {"this_calculation": ["r²SCAN single point, 10 runs: from 3 s (2 atoms, 11×11×11 k-mesh, light settings) to 8 s (4 atoms, 864 k-points, spin-polarised, light settings) on 4 vCPUs, summing to 53 s.", "r²SCAN relaxation, 3 runs (2 atoms, 4 steps): from 6 s (17×17×17 k-mesh) to 10 s (12×12×12 k-mesh, spin-polarised) on 4 vCPUs (AMD EPYC), summing to 25 s.", "B3LYP relaxation (2 atoms, 1,024 k-points, 5 steps): 89 s on 16 vCPUs (AMD EPYC).", "Together these used 29 vCPU-minutes."]}}